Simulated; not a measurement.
{"formula": "Bi6FeNb3O18", "space_group": "P1", "property": "piezoelectric response", "method": {"name": "r²SCAN+U (U = 2.5 eV on Fe), from the Berry phases and stresses of strained cells, the Born charges and the vibrations at Γ, at 0 K, with those charges from Berry phases, and with the electronic permittivity in HSE06, in its magnetic order", "program": "dft", "known_error": "In our tests of r²SCAN on three crystals like wurtzite, d₃₃ was 2 to 20% from the measured one, and a soft crystal's coefficients, or those whose electrons' and atoms' parts largely cancel, can be much further off; none of those tests was on a magnet."}, "notes": ["Perturbation theory here doesn't take r²SCAN with spin, so the electronic permittivity, on which k² and g rest in part, is HSE06's. In our tests HSE06's electronic permittivity was 5% below the measured one in MnO, and 7 to 25% below PBEsol+U's in four oxides.", "The coefficients are the independent ones of one domain, in Voigt's notation, with x along a and y in the plane of a and b. e is for a held strain, and d for a free crystal. Both change sign in the inverted crystal.", "The values leave out spin–orbit coupling.", "The remaining notes are on the crystal's structure and ground state.", "In our tests on oxides, the gap in r²SCAN with a U missed measured ones by 0.5 eV on average, and was about as often too wide as too narrow.", "r²SCAN+U can choose the wrong magnetic order, or give one to a crystal that really has none."], "structure": {"cell": {"a": 5.44, "b": 5.501, "c": 13.093, "alpha": 90.2, "beta": 101.65, "gamma": 90.24}, "sites": [["Bi", "1a", 0, 0, 0], ["Bi", "1a", 0.0399, 0.5111, 0.1948], ["Bi", "1a", 0.2661, 0.509, 0.6153], ["Bi", "1a", 0.4432, 0.4691, -0.0043], ["Bi", "1a", 0.5887, 0.99, 0.1997], ["Bi", "1a", 0.7448, 1.0124, 0.6157], ["Fe", "1a", 0.3341, 0.0652, 0.7767], ["Nb", "1a", 0.1676, 0.0591, 0.4279], ["Nb", "1a", 0.6678, 0.561, 0.4285], ["Nb", "1a", 0.8417, 0.5696, 0.7793], ["O", "1a", 0.026, 0.305, 0.7303], ["O", "1a", 0.0282, 0.0651, 0.2878], ["O", "1a", 0.0944, 0.7959, 0.7327], ["O", "1a", 0.247, 0.2742, 0.1003], ["O", "1a", 0.2697, 0.7697, 0.1008], ["O", "1a", 0.329, 0.1111, 0.5989], ["O", "1a", 0.3455, 0.0947, 0.921], ["O", "1a", 0.3699, 0.3777, 0.4253], ["O", "1a", 0.4648, 0.8795, 0.4281], ["O", "1a", 0.5278, 0.3925, 0.7676], ["O", "1a", 0.6435, 0.8851, 0.7673], ["O", "1a", 0.6665, 0.5897, 0.2877], ["O", "1a", 0.6707, 0.6074, 0.5977], ["O", "1a", 0.7505, 0.2745, 0.1006], ["O", "1a", 0.7781, 0.7738, 0.1031], ["O", "1a", 0.9064, 0.3067, 0.468], ["O", "1a", 0.968, 0.5627, 0.9194], ["O", "1a", 0.9698, 0.8057, 0.4714]], "relaxed_in": "r²SCAN+U (U = 2.5 eV on Fe)", "starting_structure": "a calculated one from the Materials Project"}, "values": {"largest_longitudinal_e_C_per_m2": 5.41, "largest_longitudinal_d_pC_per_N": 50.6, "largest_shear_d_pC_per_N": 93.1, "size_of_hydrostatic_d_pC_per_N": 43.1, "largest_longitudinal_g_mV_m_per_N": 67.2, "largest_thickness_coupling_k2_percent": 33.5, "largest_shear_thickness_coupling_k2_percent": 37.2, "largest_clamped_film_e31f_C_per_m2": 2.94, "largest_harvesting_figure_GPa": 14.3, "e_C_per_m2": {"e11": 0.38, "e12": -0.26, "e13": 0.56, "e14": -0.32, "e15": -0.19, "e16": -4.05, "e21": -2.97, "e22": -4.11, "e23": -1.71, "e24": -0.61, "e25": -0.1, "e26": -0.04, "e31": 0.64, "e32": 0.45, "e33": 1.28, "e34": -0.05, "e35": 0.18, "e36": -0.14}, "d_pC_per_N": {"d11": 1.0, "d12": -4.0, "d13": 9.4, "d14": -7.5, "d15": -5.9, "d16": -92.5, "d21": -16.5, "d22": -29.1, "d23": 4.5, "d24": -14.8, "d25": -4.2, "d26": 0.8, "d31": -0.5, "d32": -0.4, "d33": 12.4, "d34": -0.2, "d35": 2.3, "d36": -4.0}}, "ground_state": {"method": "r²SCAN+U", "program": "dft", "energy_above_hull_meV_per_atom": 0, "magnetic_order": "antiferromagnetic"}, "notes_on_the_results": {"notes": ["Elastic constants, with the atoms free and no field: C₁₁ = 171, C₁₂ = 16.5, C₁₃ = 60.3, C₂₂ = 142, C₂₃ = 43.1, C₃₃ = 108, C₄₄ = 51.2, C₅₅ = 61.4 and C₆₆ = 44.3 GPa, among others.", "The longitudinal e is largest in size along (x, y, z) = (0.66, 0.75, 0.06), at −5.41 C/m². Of that, +0.10 comes from the electrons with the atoms held, and −5.51 from the atoms' shifts.", "A plate's most nearly longitudinal thickness vibration has a coupling k² of up to 33.5%, with the plate's normal along (x, y, z) = (−0.63, 0.77, 0.00). Along it, the static permittivity with the cell held is 51.4, and the stiffness against stretching is 124 GPa. A shear thickness vibration's k² is up to 37.2%, with the normal along (x, y, z) = (1.00, 0.00, 0.04). Its motion is along (x, y, z) = (−0.01, 1.00, −0.05), with an e of 4.05 C/m² in size and a stiffness at zero field of 44.4 GPa. The static permittivity along that normal is 70.8.", "In a film that its substrate holds in the plane, the transverse coefficient e₃₁,f, which is the charge on its faces for a stretch in the plane, is up to 2.94 C/m² in size, with the film's normal along (x, y, z) = (−0.35, −0.55, 0.76). With that normal, e₃₁,f is +2.94 C/m² for a stretch along (x, y, z) = (0.51, 0.57, 0.65), against +0.43 for one across that. Of the +2.94, +0.05 comes from the electrons with the atoms held, and +2.89 from the atoms' shifts. The harvesting figure e₃₁,f²/ε is up to 14.3 GPa, with the normal along (x, y, z) = (0.00, −0.93, 0.37), where e₃₁,f is 2.90 C/m² in size and the film's relative permittivity is 66.5.", "In size, the largest longitudinal d is 50.6 pC/N, along (x, y, z) = (0.70, 0.70, 0.10). The largest voltage coefficient g of a plate with electrodes on its faces, which is d over the free crystal's permittivity, both along its normal, is 67.2 mV m/N, along (x, y, z) = (−0.60, 0.79, 0.13). The largest shear coefficient of any cut is 93.1 pC/N in size, with the field along (x, y, z) = (1.00, 0.00, 0.06), and the shear in a plane that contains the field. The hydrostatic coefficient, which is the polarisation that an equal pressure on all sides gives, is 43.1 pC/N in size.", "For comparison, the crystal was relaxed again and calculated wholly in PBEsol, with a U of 3.5 eV on Fe. Its volume there is 1.5% smaller. Its gap on the k-mesh is then 2.18 eV. That gives a largest longitudinal e of 4.78 C/m² and d of 40.7 pC/N. That relaxation, and any run in PBEsol with phonons or Berry phases, count in this record's times, but not in its values."]}, "run_times": {"this_property": ["r²SCAN+U finite-difference Γ-point phonons with their ground state (56 atoms, 24 k-points, spin-polarised): 2.3 h on 16 vCPUs (AMD EPYC).", "r²SCAN+U single point with Berry-phase polarisation, 182 runs (56 atoms, spin-polarised): from 77 s to 11 min (both of those: 54 k-points) on 16 vCPUs, summing to 6.9 h.", "HSE06 single point (56 atoms, 8 k-points, spin-polarised): 5.2 min on 16 vCPUs (Intel Xeon).", "HSE06 DFPT permittivity and Born charges with their ground state (56 atoms, 8 k-points, further k-points of its own for the field's response, spin-polarised): 28 min on 32 vCPUs (AMD EPYC).", "PBEsol+U single point, 2 runs (56 atoms, spin-polarised): 36 s (16 k-points) and 2.2 min (60 k-points) on 16 vCPUs (Intel Xeon).", "PBEsol+U relaxation (56 atoms, 16 k-points, spin-polarised, 9 steps): 2.2 min on 16 vCPUs (Intel Xeon).", "PBEsol+U single point with band energies, 4 runs (56 atoms, 60 k-points, spin-polarised): from 79 s (bands at 15 k-points) to 10 min (bands at 60 k-points) on 16 vCPUs, summing to 16 min.", "PBEsol+U DFPT Γ-point phonons, permittivity and Born charges with their ground state (56 atoms, 24 k-points, further k-points of its own for the field's response, spin-polarised): 58 min on 16 vCPUs (AMD EPYC).", "PBEsol+U single point with Berry-phase polarisation, 13 runs (56 atoms, 30 k-points, spin-polarised): 39 s to 3.4 min each on 16 vCPUs, summing to 14 min.", "Together these used 190 vCPU-hours."]}}